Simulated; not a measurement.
{"formula": "Cs2Mg2SnTe4", "space_group": "C2/m", "property": "orbital make-up of the electronic states", "method": {"name": "r²SCAN+rVV10, with Löwdin's projections of the states", "program": "our DFT code", "known_error": "In our tests on 61 crystals, our DFT code and VASP agreed within 0.05 eV on a centre and 1 point on a share nine times in ten, but another choice of orbitals often changes a share by 10 to 60% of itself, and typically moves a centre by 0.1 eV, or by 0.3 for an early metal's d and 0.7 for a metal's p."}, "notes": ["Our DFT code projects the states on free atoms' orbitals, made orthogonal by Löwdin's method, and our own script averages over energy, so counts and shares are approximate.", "A shell's centre is the mean energy of the middle 80% of its filled states, over all its element's atoms, and its marks are the means around their 10% and 90% points. Its count includes its share of the bonds, so a formally empty shell has one too.", "Energies are from the valence-band top, and states are counted down to −17 eV. A shell may have gaps between its marks, so its centre is a mean and needn't be a level. Weight in a distant band can pull a mark far out, and the centre too.", "The shares of the highest filled and the lowest empty state are means over any states that are degenerate with them. Those within 0.3 eV can differ, since a flatter band nearby can outweigh that state.", "The rest of the states lies in shells that aren't named, such as most elements' outer s, or in no orbital, as between the atoms. Most metals' empty p shells aren't projected on, so their neighbours' counts and shares take in part of that weight.", "The empty d shell of Cs isn't projected on, so the other atoms' shares take in part of that weight.", "These states are calculated without spin–orbit coupling, which would split Cs 5p, Sn 5p and Te 5p.", "The remaining notes are on the crystal's structure and ground state.", "The gap in r²SCAN+rVV10 is typically 20 to 30% too narrow, by our tests."], "structure": {"cell": {"a": 17.192, "b": 4.647, "c": 8.923, "beta": 108.39}, "sites": [["Cs", "4i", 0.1273, 0, 0.5418], ["Mg", "4i", 0.3293, 0, 0.0217], ["Sn", "2a", 0, 0, 0], ["Te", "4i", 0.2029, 0, 0.1698], ["Te", "4i", 0.4819, 0, 0.2369]], "relaxed_in": "r²SCAN+rVV10", "starting_structure": "a calculated one from the Alexandria database"}, "values": {"filled_shells": {"Cs 5p": {"electrons_per_atom": 6.0, "centre_eV": -9.11, "lower_mark_eV": -9.4, "upper_mark_eV": -9.0}, "Sn 5s": {"electrons_per_atom": 2.0, "centre_eV": -5.67, "lower_mark_eV": -8.4, "upper_mark_eV": -0.4}, "Sn 5p": {"electrons_per_atom": 1.9, "centre_eV": null, "lower_mark_eV": null, "upper_mark_eV": -1.8}, "Te 5s": {"electrons_per_atom": 1.8, "centre_eV": -10.84, "lower_mark_eV": -11.4, "upper_mark_eV": -8.7}, "Te 5p": {"electrons_per_atom": 5.1, "centre_eV": -2.22, "lower_mark_eV": -4.1, "upper_mark_eV": -0.9}}, "shares_within_0.3_eV_of_the_valence_band_top_percent": {"Te 5p": 75, "Sn 5s": 18, "Sn 5p": 1, "the rest": 6}, "shares_within_0.3_eV_of_the_conduction_band_bottom_percent": {"Sn 5p": 56, "Te 5p": 8, "Te 5s": 4, "the rest": 31}, "shares_of_the_highest_filled_state_percent": {"Te 5p": 76, "Sn 5s": 19, "the rest": 5}, "shares_of_the_lowest_empty_state_percent": {"Sn 5p": 52, "Te 5p": 5, "Te 5s": 4, "the rest": 38}}, "ground_state": {"method": "r²SCAN+rVV10", "program": "our DFT code", "energy_above_hull_meV_per_atom": 34, "magnetic_order": "none"}, "notes_on_the_results": {"notes": ["Part of Sn 5p lies far down, among the s bands, which pull its lower mark down to −9.8 eV, and can pull its centre too, which comes out at −3.41 eV, so neither is given as a value.", "The highest energy at which Cs 5p holds most of the states is −8.87 eV, and the next band begins 1.90 eV above that."]}, "run_times": {"this_property": ["Our DFT code, r²SCAN+rVV10 single point with density of states (9 atoms, 108 k-points, 1,183-point k-mesh for the density of states): 1.7 min on 16 vCPUs (Intel Xeon)."]}}